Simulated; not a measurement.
{"formula": "SrP3", "space_group": "C2/m", "property": "refractive index and optical absorption", "method": {"name": "r²SCAN by independent particles, moved to HSE06's gap, without excitons, local fields, phonons or spin–orbit coupling", "program": "dft", "known_error": "In our tests on 54 crystals with direct gaps over 1.2 eV, it missed the refractive index measured below the gap by 3% on average, while Abbe numbers were about a quarter too high, and absorption near the edge was often only half the measured."}, "caution": "Some of these results are doubtful; see the notes after them.", "structure": {"cell": {"a": 11.533, "b": 7.442, "c": 8.612, "beta": 103.82}, "sites": [["Sr", "4i", 0.0423, 0, 0.2401], ["Sr", "4i", 0.2933, 0, 0.7234], ["P", "4i", 0.3275, 0, 0.3396], ["P", "4i", 0.4154, 0, 0.1338], ["P", "8j", 0.0976, 0.263, 0.5235], ["P", "8j", 0.1513, 0.2476, 0.987]], "relaxed_in": "r²SCAN", "starting_structure": "a calculated one from the Materials Project"}, "values": {"refractive_index_at_long_wavelengths": 3.08, "electronic_permittivity": 9.46, "refractive_index_at_589_nm": 3.59, "refractive_index_at_589_nm_by_polarisation": {"at 37° from c": 3.37, "along b": 3.64, "at 51° from a": 3.77}, "birefringence_at_long_wavelengths": 0.315, "birefringence_at_589_nm": 0.399, "abbe_number": null, "onset_of_direct_absorption_at_1_per_μm_eV": 1.25, "onset_above_band_gap_eV": 0.29, "onset_of_direct_absorption_at_10_per_μm_eV": 2.32, "direct_absorption_at_589_nm_per_μm": 4.8, "efficiency_of_an_ideal_solar_cell_0.5_μm_thick_by_direct_absorption_percent": 22.6}, "ground_state": {"method": "r²SCAN", "program": "dft", "energy_above_hull_meV_per_atom": 0, "magnetic_order": "none"}, "notes_on_the_results": {"notes": ["Every transition is moved up by 0.38 eV, which makes the least direct gap 0.96 eV, as in HSE06. That is also its band gap.", "The transition across r²SCAN's least direct gap, at Γ, is forbidden or nearly so: its Kane energy 2|p|²/m is under 0.01 eV. The first transition at that point whose mean Kane energy is 1 eV or more lies 1.52 eV higher.", "Some polarisation reaches 1 per μm at 1.11 eV, and at 2.01 eV all of them do, a spread of 0.90 eV. The first polarisation lies along b and the last at 42° from a, 90° apart.", "Up to 8 eV, the mean ε₂, smoothed, has a peak of 12 at 4.7 eV.", "Light of 589 nm lies above the direct gap, so the index there is the real part of a complex one, which we haven't tested and which can change fast with the wavelength. The mean index rises by 0.2649 from 656 to 486 nm, for an Abbe number of 9.8, which doesn't count, since the crystal absorbs at or near those wavelengths.", "Sunlight (AM1.5G) offers 50.2 mA/cm² above the band gap of 0.96 eV, of which a film 500 nm thick on a mirror, with no reflection at its front, absorbs 36.9. With only the radiative loss of a perfect absorber with that gap, a film's efficiency would be 22.6%.", "The onsets share the error of HSE06's gap. In our tests on 27 semiconductors to which it gave under 1 eV, HSE06 missed the measured gap by 0.2 eV on average.", "The remaining notes are on the crystal's structure and ground state.", "At its size, the gap in r²SCAN is typically 20 to 40% too narrow, by our tests, and can be under half the real one."]}, "run_times": {"this_property": ["HSE06 single point with band energies (16 atoms, 48 k-points, bands at 3 k-points): 31 s on 16 vCPUs (AMD EPYC).", "r²SCAN single point with independent-particle optics (16 atoms, 96 k-points, 88 empty bands): 15 min on 4 vCPUs (Intel Xeon).", "r²SCAN single point with independent-particle optics (16 atoms, 96 k-points, 1 k-point for the optics, 44 empty bands): 11 s on 16 vCPUs (AMD EPYC).", "Together these used 70 vCPU-minutes."]}}